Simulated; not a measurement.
{"formula": "V12P7", "space_group": "P-6", "property": "optical response and colour of a metal", "method": {"name": "r²SCAN", "program": "dft", "known_error": "In our tests on 21 metals, its reflectance near 633 nm missed the measured one by 4 percentage points in the median, but by 19 to 28 in copper, TiN and AuAl₂, and in an earlier test by 38 in VN."}, "notes": ["The spectrum is that of independent particles, without local fields or spin–orbit coupling. The free electrons' damping isn't calculated, but taken as 0.1 eV. The transitions between bands are smeared by 0.1 eV, and their lifetimes, which would smooth peaks and dips, are left out.", "A reflectance is a flat surface's at normal incidence, and the colour is that of its mirror reflection in daylight. They and ε are means over polarisations. The film is free-standing and has that mean ε, and the sunlight is AM1.5G. The sphere is far smaller than the wavelength, and a value for a range is a mean over photon energy.", "The lowest plasmon is taken as the first energy at which ε₁ rises through zero with an ε₂ under 2, or under 5 if that zero is sharp. The strongest peak of energy loss can lie far higher. Over 8 eV ε₁ often grazes zero, so the plasmon can be many eV wide, and another zero could have counted. Its energy hasn't been tested against measurement."], "structure": {"cell": {"a": 9.267, "c": 3.216}, "sites": [["V", "3j", 0.013, 0.2656, 0], ["V", "3j", 0.1304, 0.6273, 0], ["V", "3k", 0.2013, 0.1976, 0.5], ["V", "3k", 0.5105, 0.1324, 0.5], ["P", "1a", 0, 0, 0], ["P", "3j", 0.4417, 0.2846, 0], ["P", "3k", 0.1707, 0.4629, 0.5]], "relaxed_in": "r²SCAN", "starting_structure": "a calculated one from the Materials Project"}, "values": {"unscreened_plasma_energy_of_free_electrons_eV": 1.37, "least_unscreened_plasma_energy_over_polarisations_eV": 1.14, "polarisation_of_plasmon_and_onset": "along c", "lowest_plasmon_eV": 22.02, "interband_onset_eV": null, "reflectance_percent": {"450 nm": 55, "550 nm": 60, "633 nm": 61, "650 nm": 61}, "permittivity_at_633_nm": {"ε1": -3.5, "ε2": 28}, "interband_ε2": {"0.5 eV": 85, "0.75 eV": 76, "1 eV": 54, "1.25 eV": 44, "1.5 eV": 37, "2 eV": 28, "3 eV": 13, "5 eV": 11}, "plasmonic_quality_−ε1/ε2_at_633_nm": 0.12, "colour_CIELAB": {"L*": 81, "a*": 1, "b*": 4, "C*": 5}, "sunlight_absorbed_by_an_opaque_piece_percent": 38, "daylight_through_a_10_nm_film_percent": 19, "width_of_hyperbolic_range_eV": 0.0, "absorption_of_a_small_sphere_in_water_um2_per_um3": {"400 to 700 nm": 14, "700 to 1350 nm": 3.6}, "mean_interband_ε2_from_800_to_2500_nm": 58}, "ground_state": {"method": "r²SCAN", "program": "dft", "energy_above_hull_meV_per_atom": 0, "magnetic_order": "none"}, "notes_on_the_results": {"notes": ["The free electrons' plasma energy is 1.37 eV (1.1 across c and 1.7 along c). The plasmon is given for light polarised along c, where the crystal conducts best. That polarisation's ε₁ first rises through zero at 0.26 eV, but with an ε₂ of 131 that is too damped to count as a plasmon. The lowest zero that is sharp, or has little loss, is the plasmon at 22.02 eV.", "For light polarised along c, the ε₂ of the transitions between bands is already over 1 at 0.3 eV, the lowest energy that is looked at, so no onset is given. A clear window, in which it stays under 1 just above the plasmon, is looked for only where the plasmon lies under 5 eV.", "At 633 nm, depending on the polarisation, it reflects 60% across c and 63% along c, a contrast of 3 points.", "The absorption of a small sphere of it in water has no strong, clear peak between 0.5 and 5 eV, but rises to 39 μm² per μm³ by 5 eV. The sphere's plasmon needs ε₁ near −3.5 and a small ε₂.", "From 3.18 eV to 3.95 eV, ε₁ is negative for one polarisation and positive for another, and that is the widest of several such stretches. But to count as hyperbolic it has to be larger in size than ε₂ in both, and no such range is 0.05 eV wide. Within that stretch it comes nearest at 3.36 eV, where ε is −1.6 + 11i across c and 1.4 + 12i along c."]}, "run_times": {"this_property": ["r²SCAN single point with independent-particle optics (19 atoms, 350 k-points, 234 bands, k·p interpolation between the k-points): 57 s on 16 vCPUs (AMD EPYC)."]}}